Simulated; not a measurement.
{"material": "amorphous Si₀.₇Nb₀.₃O₂.₁₅ on monolayer MoS₂", "family": "amorphous insulators on monolayer channels", "design": {"channel": "MoS2", "host": "Si", "guest": "Nb", "share": 0.3, "nitrogen": 0}, "what": "one cell of amorphous Si₀.₇Nb₀.₃O₂.₁₅", "formula": "Nb10O73Si24", "method": "Quenched from the melt with the learned potential PET-MAD, which also gave the vibrations, and relaxed with its cell in r²SCAN (our DFT code). The gap with vibrations is from one snapshot, so its difference from the gap at rest is noisy. A gap is at Γ. It passes over one filled level for every 20 anions, and up to as many empty ones that are spread over fewer than ten atoms. The optical permittivity is from r²SCAN in VASP.", "check_against_measurements": {"summary": "This method failed its check, against 20 barriers for holes by photoemission on MoS₂ and WS₂ of one or more layers. A change of insulator was 1.31 eV off (root mean square), where 0.5 was allowed and predicting no change gives 1.28. The values were 1.0 eV off, and the worst, one each of TiO₂ and ZnO, 2.5 eV. Three changes of channel on silica were 0.95 eV off, against 0.57. Six conduction edges by internal photoemission were from 0.4 eV too low to 1.4 eV too high. These figures are from before hydrogen was tethered to the anions in the melt. The channel's gap, which the barrier for electrons subtracts, is unchecked, as are the density, the permittivity and the bonds.", "properties": {}}, "caveats": ["By our own rule, a cell is partly crystallised if its cations' strongest Bragg peak is over half a perfect crystal's. Glassy ones have 0.15 to 0.4 of it, and some lie between.", "The hybrid's gaps of these glasses can miss those of real films by about 2 eV either way. Silica's is 9.9 eV against a measured 8.9 (Afanas'ev and Stesmans, 2000)."], "quench_ps": 13.8, "partly_crystallised": false, "density_g_cm3": 2.582, "optical_permittivity_zz": 2.543, "gap_ev": {"r2scan": 4.085, "hse06": 5.225, "dielectric_dependent_pbe0": 7.432, "dielectric_dependent_pbe0_with_vibrations": 6.926}, "cations": {"Nb": {"anions_around": 4.9, "median_bond_angstrom": 1.906}, "Si": {"anions_around": 4.0, "median_bond_angstrom": 1.621}}, "largest_force_left_ev_angstrom": 0.041, "structure_from_learned_potential": {"lattice_angstrom": [[12.154, 0.0, 0.0], [0.0, 12.154, 0.0], [0.0, 0.0, 12.154]], "sites_fractional": [["Si", 0.0068, 0.5548, 0.6659], ["Si", 0.2274, 0.9333, 0.7691], ["Nb", 0.8994, 0.0846, 0.2907], ["O", 0.254, 0.8331, 0.8581], ["O", 0.9082, 0.2104, 0.6222], ["Si", 0.3245, 0.7754, 0.1962], ["O", 0.3011, 0.4521, 0.3095], ["Si", 0.8471, 0.3152, 0.1423], ["O", 0.2914, 0.634, 0.4209], ["O", 0.7155, 0.3658, 0.6511], ["O", 0.2172, 0.8092, 0.5203], ["O", 0.9902, 0.6653, 0.7383], ["O", 0.9717, 0.2957, 0.1035], ["O", 0.5693, 0.353, 0.3004], ["O", 0.85, 0.2602, 0.8277], ["O", 0.4149, 0.8617, 0.1524], ["O", 0.0014, 0.1925, 0.3565], ["O", 0.8416, 0.4083, 0.4715], ["O", 0.9127, 0.5746, 0.3501], ["Si", 0.3608, 0.5695, 0.3304], ["O", 0.3146, 0.9226, 0.6734], ["Si", 0.7387, 0.638, 0.8654], ["O", 0.6304, 0.1962, 0.5343], ["O", 0.4843, 0.6854, 0.818], ["O", 0.5761, 0.997, 0.1102], ["O", 0.9122, 0.9699, 0.3908], ["Si", 0.982, 0.6569, 0.4294], ["Si", 0.4485, 0.6351, 0.6989], ["O", 0.7169, 0.7879, 0.5568], ["Nb", 0.6561, 0.0976, 0.1936], ["Nb", 0.3974, 0.5176, 0.0315], ["O", 0.2322, 0.7693, 0.0975], ["O", 0.5037, 0.4408, 0.1176], ["O", 0.7748, 0.003, 0.223], ["O", 0.4381, 0.8448, 0.5034], ["O", 0.4867, 0.5488, 0.3643], ["Nb", 0.0225, 0.2085, 0.5102], ["O", 0.3662, 0.2458, 0.8926], ["O", 0.7978, 0.1947, 0.1772], ["Si", 0.9442, 0.2046, 0.7515], ["Nb", 0.4079, 0.3588, 0.7778], ["O", 0.9078, 0.7623, 0.4606], ["O", 0.2621, 0.8153, 0.3047], ["O", 0.4387, 0.4479, 0.9081], ["Nb", 0.0998, 0.1972, 0.1184], ["Nb", 0.2818, 0.1334, 0.958], ["O", 0.9588, 0.076, 0.7881], ["Si", 0.3394, 0.8242, 0.582], ["O", 0.4196, 0.5036, 0.7116], ["O", 0.9032, 0.4689, 0.6768], ["Si", 0.2812, 0.3661, 0.2103], ["O", 0.6081, 0.3017, 0.8715], ["O", 0.2352, 0.1113, 0.1091], ["O", 0.1696, 0.2971, 0.2195], ["O", 0.9045, 0.9352, 0.6314], ["Si", 0.6853, 0.1161, 0.4441], ["Si", 0.8014, 0.4525, 0.5923], ["O", 0.7257, 0.5065, 0.8523], ["O", 0.3949, 0.0275, 0.9976], ["O", 0.699, 0.5168, 0.3529], ["O", 0.0592, 0.2737, 0.7606], ["O", 0.7503, 0.5732, 0.572], ["O", 0.0958, 0.0953, 0.5494], ["Si", 0.9559, 0.7302, 0.849], ["O", 0.1107, 0.4852, 0.7112], ["Si", 0.5276, 0.7258, 0.9355], ["Si", 0.9754, 0.9517, 0.7446], ["O", 0.0182, 0.5903, 0.5395], ["O", 0.0921, 0.7011, 0.3708], ["O", 0.6536, 0.6886, 0.9525], ["O", 0.574, 0.4083, 0.5023], ["O", 0.2688, 0.592, 0.9384], ["Si", 0.1369, 0.3557, 0.6888], ["O", 0.5554, 0.6451, 0.6196], ["Nb", 0.2074, 0.7251, 0.9546], ["Nb", 0.739, 0.3548, 0.8875], ["O", 0.1021, 0.9187, 0.7274], ["Si", 0.4704, 0.9356, 0.0549], ["O", 0.006, 0.0814, 0.1708], ["Si", 0.2138, 0.743, 0.407], ["O", 0.3863, 0.2836, 0.2008], ["O", 0.0569, 0.7216, 0.9361], ["O", 0.5049, 0.2955, 0.6748], ["O", 0.6007, 0.104, 0.3368], ["Si", 0.513, 0.3237, 0.1839], ["O", 0.2657, 0.3382, 0.721], ["O", 0.927, 0.8584, 0.8283], ["Si", 0.5822, 0.4589, 0.3795], ["O", 0.7246, 0.6965, 0.7474], ["O", 0.1388, 0.2147, 0.9692], ["O", 0.1126, 0.3301, 0.5594], ["O", 0.7144, 0.996, 0.4928], ["O", 0.7728, 0.3608, 0.0401], ["O", 0.3611, 0.6452, 0.2168], ["O", 0.5835, 0.2265, 0.1296], ["Nb", 0.8286, 0.8882, 0.5086], ["O", 0.5133, 0.8551, 0.9574], ["O", 0.8591, 0.6669, 0.9119], ["Si", 0.8256, 0.4741, 0.3532], ["O", 0.8438, 0.397, 0.2475], ["O", 0.3479, 0.7075, 0.6552], ["O", 0.4562, 0.6627, 0.0286], ["Si", 0.6061, 0.3139, 0.5891], ["O", 0.2783, 0.4411, 0.0985], ["O", 0.7975, 0.1648, 0.3935], ["Si", 0.6831, 0.6775, 0.6216], ["O", 0.2322, 0.0461, 0.8398]]}, "structure_after_r2scan": {"lattice_angstrom": [[12.392, -0.131, 0.104], [-0.131, 11.649, 0.096], [0.104, 0.096, 12.347]], "sites_fractional": [["Si", 0.0027, 0.5501, 0.6642], ["Si", 0.2185, 0.925, 0.7671], ["Nb", 0.8935, 0.0858, 0.284], ["O", 0.2383, 0.8112, 0.8464], ["O", 0.9163, 0.1958, 0.623], ["Si", 0.3214, 0.7794, 0.1872], ["O", 0.3177, 0.4485, 0.3113], ["Si", 0.8599, 0.3213, 0.1454], ["O", 0.2893, 0.6393, 0.4139], ["O", 0.7148, 0.3495, 0.6425], ["O", 0.2285, 0.8269, 0.5089], ["O", 0.9812, 0.6571, 0.7423], ["O", 0.987, 0.3037, 0.1192], ["O", 0.5603, 0.3641, 0.3107], ["O", 0.8655, 0.2657, 0.8244], ["O", 0.4095, 0.8718, 0.1432], ["O", 0.9682, 0.2113, 0.3579], ["O", 0.8388, 0.4044, 0.4681], ["O", 0.913, 0.5835, 0.3551], ["Si", 0.3672, 0.577, 0.3303], ["O", 0.3067, 0.9349, 0.6742], ["Si", 0.7294, 0.6307, 0.8624], ["O", 0.6065, 0.1967, 0.5225], ["O", 0.4791, 0.7106, 0.8099], ["O", 0.5802, 0.0054, 0.117], ["O", 0.9022, 0.9858, 0.4035], ["Si", 0.9829, 0.666, 0.4341], ["Si", 0.4471, 0.6516, 0.6955], ["O", 0.7149, 0.7873, 0.554], ["Nb", 0.6628, 0.0961, 0.2129], ["Nb", 0.4064, 0.5095, 0.0246], ["O", 0.2343, 0.7591, 0.0889], ["O", 0.5109, 0.4428, 0.1163], ["O", 0.7776, 0.9911, 0.2224], ["O", 0.4452, 0.8874, 0.5066], ["O", 0.4901, 0.5673, 0.3701], ["Nb", 0.0188, 0.2065, 0.5023], ["O", 0.3535, 0.2477, 0.8779], ["O", 0.8119, 0.1918, 0.1699], ["Si", 0.951, 0.199, 0.7501], ["Nb", 0.3974, 0.3635, 0.7693], ["O", 0.9105, 0.7724, 0.4691], ["O", 0.2579, 0.8225, 0.2921], ["O", 0.4513, 0.4406, 0.9026], ["Nb", 0.108, 0.1991, 0.1258], ["Nb", 0.2768, 0.1278, 0.9581], ["O", 0.96, 0.0692, 0.7991], ["Si", 0.3454, 0.8486, 0.5737], ["O", 0.407, 0.5176, 0.716], ["O", 0.9023, 0.4562, 0.6703], ["Si", 0.297, 0.3586, 0.2157], ["O", 0.6411, 0.2579, 0.9009], ["O", 0.2148, 0.081, 0.0971], ["O", 0.1877, 0.2817, 0.231], ["O", 0.8967, 0.9269, 0.6491], ["Si", 0.6591, 0.1064, 0.4403], ["Si", 0.801, 0.443, 0.5894], ["O", 0.7049, 0.495, 0.8482], ["O", 0.4043, 0.0501, 0.0018], ["O", 0.7007, 0.5252, 0.3578], ["O", 0.0695, 0.2624, 0.7528], ["O", 0.75, 0.568, 0.5764], ["O", 0.0963, 0.0886, 0.516], ["Si", 0.9529, 0.7099, 0.8593], ["O", 0.1081, 0.4843, 0.7059], ["Si", 0.5244, 0.7381, 0.9274], ["Si", 0.9733, 0.9412, 0.7543], ["O", 0.0162, 0.5942, 0.5415], ["O", 0.0929, 0.7125, 0.3765], ["O", 0.6446, 0.6905, 0.9424], ["O", 0.5706, 0.4203, 0.5091], ["O", 0.2699, 0.5713, 0.9355], ["Si", 0.139, 0.3532, 0.6768], ["O", 0.5578, 0.6447, 0.6246], ["Nb", 0.2014, 0.7033, 0.9533], ["Nb", 0.7526, 0.3459, 0.8958], ["O", 0.0969, 0.916, 0.7231], ["Si", 0.4772, 0.9514, 0.0559], ["O", 0.0098, 0.0785, 0.1821], ["Si", 0.216, 0.754, 0.4019], ["O", 0.3987, 0.2736, 0.2034], ["O", 0.0521, 0.6841, 0.9408], ["O", 0.5076, 0.3012, 0.6845], ["O", 0.5781, 0.0682, 0.3413], ["Si", 0.5214, 0.3269, 0.1929], ["O", 0.2663, 0.3377, 0.6983], ["O", 0.9357, 0.8465, 0.846], ["Si", 0.5814, 0.4724, 0.387], ["O", 0.7269, 0.6962, 0.7465], ["O", 0.1572, 0.2389, 0.9848], ["O", 0.1092, 0.3315, 0.551], ["O", 0.7145, 0.006, 0.5096], ["O", 0.8008, 0.3718, 0.0387], ["O", 0.3679, 0.651, 0.2155], ["O", 0.6047, 0.2357, 0.1498], ["Nb", 0.8268, 0.8959, 0.5205], ["O", 0.5178, 0.8713, 0.9571], ["O", 0.8481, 0.6476, 0.9132], ["Si", 0.8242, 0.4794, 0.3546], ["O", 0.8419, 0.4053, 0.2472], ["O", 0.3544, 0.722, 0.6404], ["O", 0.4493, 0.6663, 0.0159], ["Si", 0.5993, 0.314, 0.5879], ["O", 0.2908, 0.4327, 0.1026], ["O", 0.7521, 0.1614, 0.3577], ["Si", 0.6842, 0.6746, 0.6247], ["O", 0.2233, 0.0324, 0.8512]]}, "run_times": ["r²SCAN and HSE06 on the channel in our DFT code, 2 runs (3 to 12 atoms): 8 to 30 s each on 16 vCPUs (AMD EPYC, Intel Xeon).", "melt, quench and vibrations of the glass with PET-MAD, 6 runs (107 atoms): 1,964 to 2,079 s each on 4 vCPUs (AMD EPYC).", "r²SCAN relaxation of the glass in our DFT code, 6 runs (107 atoms): 195 to 845 s each on 16 vCPUs (AMD EPYC).", "levels of the glass in our DFT code, once with HSE06 and twice with dielectric-dependent PBE0, 6 runs (107 atoms): 280 to 565 s each on 16 vCPUs (AMD EPYC, Intel Xeon).", "melt and quench of the film with PET-MAD, 16 runs (138 atoms): 1,981 to 4,602 s each on 4 vCPUs (AMD EPYC).", "relaxation of the sheet on the film with PET-MAD and D3, 16 runs (174 atoms): 492 to 724 s each on 4 vCPUs (AMD EPYC).", "r²SCAN+rVV10 relaxation of the stack in our DFT code, 16 runs (174 atoms): 58 to 160 s each on 16 vCPUs (AMD EPYC)."]}